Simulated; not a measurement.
{"formula": "TlFeO2Br2", "space_group": "Pmm2", "property": "refractive index and optical absorption", "method": {"name": "r²SCAN+U+rVV10 by independent particles, moved to HSE06's gap, without excitons, local fields, phonons or spin–orbit coupling", "program": "dft", "known_error": "We have no test on magnets, and in our tests on 54 other crystals with direct gaps over 1.2 eV, it missed the refractive index measured below the gap by 3% on average."}, "notes": ["In a magnet one shift for all transitions is crude, and those within an ion's own shell, which colour many such crystals, are missing. Local fields would lower the index and the absorption most for light polarised perpendicular to its layers. In our tests on four layered semiconductors, that index less the one within the layers was 0.2 to 0.6 too high, so a large birefringence may be half the real one, and a small one many times too small or of the wrong sign. If p, d or f levels of Tl form a band edge, spin–orbit coupling mixes them, which can brighten a weak or forbidden transition, though not one that parity forbids.", "Spin–orbit coupling, which is left out, narrows the band gap by an estimated 0.08 eV, and may move the onsets by as much.", "The onsets share the error of HSE06's gap. In our tests on 44 magnetic insulators of 3d metals, HSE06 missed the measured gap, mostly an edge of absorption, by 0.7 eV on average, and was usually too wide.", "The remaining notes are on the crystal's structure and ground state.", "In our tests on oxides, the gap in r²SCAN with a U missed measured ones by 0.5 eV on average, and was about as often too wide as too narrow.", "r²SCAN+U+rVV10 can choose the wrong magnetic order, or give one to a crystal that really has none."], "structure": {"cell": {"a": 3.6, "b": 3.882, "c": 8.664}, "sites": [["Tl", "1a", 0, 0, 0], ["Fe", "1d", 0.5, 0.5, 0.2377], ["O", "1b", 0, 0.5, 0.105], ["O", "1c", 0.5, 0, 0.1812], ["Br", "1b", 0, 0.5, 0.4496], ["Br", "1c", 0.5, 0, 0.7675]], "relaxed_in": "r²SCAN+U+rVV10 (U = 2.5 eV on Fe)", "starting_structure": "a calculated one from the Open Quantum Materials Database"}, "values": {"refractive_index_at_long_wavelengths": 2.28, "electronic_permittivity": 5.19, "refractive_index_at_589_nm": 2.48, "refractive_index_at_589_nm_by_polarisation": {"along a": 2.55, "along b": 2.35, "along c": 2.52}, "birefringence_at_long_wavelengths": 0.172, "birefringence_at_589_nm": 0.2, "abbe_number": null, "onset_of_direct_absorption_at_1_per_μm_eV": 2.75, "onset_above_band_gap_eV": 0.33, "onset_of_direct_absorption_at_10_per_μm_eV": 2.96, "direct_absorption_at_589_nm_per_μm": 0, "efficiency_of_an_ideal_solar_cell_0.5_μm_thick_by_direct_absorption_percent": 7.3}, "ground_state": {"method": "r²SCAN+U+rVV10", "program": "dft", "energy_above_hull_meV_per_atom": 156, "magnetic_order": "antiferromagnetic"}, "notes_on_the_results": {"notes": ["Every transition is moved up by 0.65 eV, which makes the least direct gap 2.64 eV, as in HSE06. The band gap in HSE06 is 2.42 eV, and without phonons nothing is absorbed between the two.", "The transition across r²SCAN+U+rVV10's least direct gap is weak: its Kane energy 2|p|²/m is 0.19 eV, as a mean over polarisations (0.57 along a, 0.00 along b and 0.00 along c). The first transition at that point whose mean Kane energy is 1 eV or more lies 0.50 eV higher.", "The polarisations' onsets lie close together: their spread, from where one reaches 1 per μm to where all do, is 0.07 eV.", "Up to 10 eV, the mean ε₂, smoothed by 0.1 eV, has peaks of 5.4 at 3.4 eV, 6.2 at 4.3 eV and 3.3 at 8.5 eV.", "The mean index rises by 0.2365 from 656 to 486 nm, for an Abbe number of 6.3, which doesn't count, since the crystal absorbs at or near those wavelengths.", "Sunlight (AM1.5G) offers 7.2 mA/cm² above the band gap of 2.42 eV, of which a film 500 nm thick on a mirror, with no reflection at its front, absorbs 3.8 by direct transitions. With only the radiative loss of a perfect absorber with that gap, a film's efficiency would be 7.3%."]}, "run_times": {"this_property": ["HSE06 single point with band energies (12 atoms, 32 k-points, bands at 4 k-points, spin-polarised): 28 s on 16 vCPUs (Intel Xeon).", "r²SCAN+U+rVV10 single point with independent-particle optics (12 atoms, 192 k-points, 48-point k-mesh for the optics, 112 bands, k·p interpolation between the k-points, spin-polarised): 66 s on 16 vCPUs (Intel Xeon).", "r²SCAN+U+rVV10 single point with independent-particle optics (12 atoms, 192 k-points, 1 k-point for the optics, 30 empty bands, spin-polarised): 54 s on 16 vCPUs (Intel Xeon).", "Together these used 39 vCPU-minutes."]}}